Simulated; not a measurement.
{"step": "CH3CH(CH3)OH* → CH3CH(CH3)O* + H*", "covered_by": "Br*, 6 in the cell, or 5.3 a nm²", "face": "Mo(110)", "about": "Part of a network of reactions for the thermal atomic layer deposition of Mo on itself. The slab was cut from the crystal at rev-vdW-DF2's lattice (a = 3.149 Å), and is 6.7 Å thick, with its lowest 50% of atoms held. In rev-vdW-DF2's tests of this slab with Cl, CO and an adatom, a finer k-mesh than the energies' moved an energy of adsorption by up to 0.03 eV (1.5%), a wider cell (where the site was the same) by 0.02 eV (0.8%), and more held layers by 0.02 eV (0.9%), where the percentages are of those energies' mean size. ", "method": "Plane-wave PAW DFT in our DFT code. rev-vdW-DF2 made the structures and vibrations, from starts that learned potentials proposed, and r²SCAN+rVV10, optB88-vdW and RPBE are single points on those structures. optB88-vdW is close kin to rev-vdW-DF2, so their agreement shows little. RPBE has no dispersion, so it binds large fragments too weakly, to the slab and to each other. A star marks what is adsorbed. Energies are electronic, with no zero-point energy unless they say so. PET-MAD ran with D3 dispersion. The slab is Mo64, with its lowest 32 atoms held, in a cell of 1.12 nm² by 25 Å, with a dipole correction. Its k-mesh is 2×2 shifted for structures and 3×3 for energies, which are extrapolated from a Gaussian smearing of 0.2 eV. Each energy had a search for lower electronic states. rev-vdW-DF2's also tested for a magnet, and the other methods have spin only where it found one. In a bond or a structure the slab's atoms are marked (s) and the layer's (l), and z is from the slab's highest atom under the layer alone. Atoms count as bonded within 1.22 times the sum of their covalent radii plus 0.1 Å, and hollows of different stacking aren't told apart. Wavenumbers are with the slab held still, so by the reduced mass the stretch of a bond to one of its atoms is too low, by up to about half where that atom is much the lighter. The layer is held still too, so the stretch of a heavy atom's bond to one of its light atoms can be several times too low. The layer's copies are spectators, and whatever the equation names is added to them. Every structure has that same count, which stay whole on the slab but are arranged anew, and its energy is taken against the layer alone, as its own search arranged it, which needn't be the lowest way. What is added can squeeze the spectators into the rest of a small cell, which can cost more than on a wide face at this coverage. Only a metal atom that is added, bare or in a complex, may bond to spectators, and not if one of its ligands is their like. Any other bond to one counts as another species, and so as another step. Whether such a layer would form, or last at a process's temperature, isn't tested here. Each reactant and product is at its lowest found, in a cell of its own with the whole layer.", "the_layer_alone_in_rev-vdW-DF2": {"copies_by_their_bonds": {"Br to 3 Mo": 6}}, "search": "The learned potential PET-MAD began 18 scans and 40 guesses with the bonds half made, tried tops in 112 further arrangements of the spectators, and refined the lowest. DFT tried 3 of its lowest paths, and a lower one may exist. Moves between sites, of the spectators too, are taken to be faster than the step.", "known_errors": ["Against 15 barriers of small molecules on Ru, Rh, Ir and NiAl, derived from measurements (three are those of functionals that match molecular beams, one of them RPBE), the mean absolute error was 0.41 eV (46% of the mean size) in rev-vdW-DF2, 0.50 (55%) in r²SCAN+rVV10, 0.35 (39%) in optB88-vdW and 0.16 (18%) in RPBE. On average rev-vdW-DF2 put the 7 from the gas 0.56 eV (77%) too low, the 5 splittings on the surface 0.29 eV (31%) too low and the 3 recombinations 0.28 eV (22%) too high. In rev-vdW-DF2, 29 differences between them of over 0.2 eV (0.87 on average) were 58% off, and 86% had the right sign. So rev-vdW-DF2 missed our pass mark (0.2 eV and 25%, with differences under 50% off and 85% right in sign). RPBE met it. Trends between faces are barely tested. No measured case had a halogen, a precursor or a large ligand, or was on Mo or a silicide.", "That check is of clean faces. Among spectators only two values were checked, water's binding among O on Ru and CO's barrier to burning among O on Rh (with 0.44 of a layer, against the measured 0.5), and the mean absolute error was 0.18 eV (20% of the mean size) in rev-vdW-DF2, 0.33 (37%) in r²SCAN+rVV10, 0.18 (21%) in optB88-vdW and 0.27 (30%) in RPBE. These are too few for a pass.", "A lower arrangement may exist. A fragment that is no step's reactant has seldom had such a start.", "Of 161 random states and tops on covered faces, a search twice as long from another seed found one lower by over 0.1 eV for 29 (18%), by 1.12 eV at most, and only a higher one for 25. It found one for 1 of the 2 that had none.", "In 14 random cases with no spin in the narrower cells, VASP's r²SCAN+rVV10 gave the saddles' heights over their two ends within 0.008 eV of this program's on average (1.0% of their mean size), and 0.04 eV at worst."], "outcome": "The top is a saddle that was converged on DFT's forces, with a negative curvature along its mode. DFT relaxations from its two sides gave the structures before and after it. Those could stop at 0.05 eV/Å, so either may be a shelf and no true minimum.", "top_above_the_reactants_eV": {"covered": {"rev-vdW-DF2": 0.45, "r²SCAN+rVV10": 0.5, "optB88-vdW": 0.52, "RPBE": 0.52, "range": "0.07 eV, 14% of their mean size (0.07 eV without RPBE)"}, "clean": {"rev-vdW-DF2": 0.28, "r²SCAN+rVV10": 0.29, "optB88-vdW": 0.3, "RPBE": 0.37}}, "top_above_the_free_molecule_eV": {"covered": {"rev-vdW-DF2": -0.32, "r²SCAN+rVV10": -0.42, "optB88-vdW": -0.37, "RPBE": 0.81, "range": "1.23 eV, 256% of their mean size (0.10 eV without RPBE)", "signs": "differ, but only by RPBE's"}, "clean": {"rev-vdW-DF2": -0.75, "r²SCAN+rVV10": -0.9, "optB88-vdW": -0.78, "RPBE": 0.24}}, "rise_of_the_top_from_the_clean_face_eV": {"rev-vdW-DF2": 0.43, "r²SCAN+rVV10": 0.48, "optB88-vdW": 0.41, "RPBE": 0.57, "range": "0.16 eV, 34% of their mean size (0.07 eV without RPBE)", "signs": "agree"}, "rates": {"about": "By transition-state theory, at kT/h over the highest in free energy of the top and the two sides, with no tunnelling, diffusion or count of equivalent paths. Where two fragments meet, a constant is per site, and is to be multiplied by both coverages. The adsorbate's atoms vibrate harmonically on a rigid slab, with imaginary modes and those under 50 cm⁻¹ raised to that, which understates the entropy of what is loosely bound. They leave out the layer's own vibrations and the entropy of its arrangements. The products apart have no energy here, so no rise to them is counted.", "°C": [200, 300, 400], "forward": {"rev-vdW-DF2_zero_point_change_to_the_top_eV": -0.2, "rev-vdW-DF2_prefactor_over_the_top_at_300_°C_per_s": "1.2e+13", "log10_rate_constant_per_s": {"rev-vdW-DF2": [10.4, 10.9, 11.3], "r²SCAN+rVV10": [9.9, 10.5, 11.0], "optB88-vdW": [9.6, 10.3, 10.8], "RPBE": [9.6, 10.3, 10.7], "range": [0.8, 0.6, 0.6], "range_without_RPBE": [0.8, 0.6, 0.5]}}, "from_the_gas": {"about": "Of an ideal gas that is trapped at every collision, and then either leaves or takes this step, on 15 sites a nm². It assumes a free way to where the path begins, which may be a ready hole in the layer, so the real chance may be orders of magnitude lower.", "collisions_per_site_and_s_at_10_Pa": [10000.0, 9500.0, 8700.0], "log10_chance_per_collision_if_the_way_in_is_free": {"rev-vdW-DF2": [-0.2, -0.5, -0.9], "r²SCAN+rVV10": [0.0, -0.1, -0.3], "optB88-vdW": [0.0, -0.2, -0.5], "RPBE": [-11.6, -10.2, -9.2], "range": [11.6, 10.1, 8.9], "range_without_RPBE": [0.2, 0.4, 0.6]}}}, "in_rev-vdW-DF2": {"apart": {"CH3CH(CH3)OH*": "O to 1 Mo", "H*": "H to 3 Mo"}, "along_the_path": {"before": {"eV_against_the_top_on_the_structures_mesh": -0.45, "parting_O11–H12_Å": 0.98, "bonded": "O to 1 Mo"}, "top": {"eV_against_the_top_on_the_structures_mesh": 0.0, "parting_O11–H12_Å": 1.31, "bonded": "O to 1 Mo; H to 1 Mo"}, "after": {"eV_against_the_top_on_the_structures_mesh": -1.12, "parting_O11–H12_Å": 2.4, "bonded": "O to 1 Mo; H to 3 Mo"}}, "at_the_top": {"bonds_to_the_slab_Å": {"O11–Mo(s)": [2.1], "H12–Mo(s)": [2.07]}, "own_bonds_Å": {"C1–C5": 1.52, "C5–C7": 1.52, "C5–O11": 1.45}, "bader_charge_e": -0.44, "bader_charges_e": {"C1": 0.02, "C5": 0.47, "C7": 0.02, "O11": -1.03}, "work_function_eV": {"the_layer_alone": 4.43, "with_it": 4.11}, "wavenumbers_cm-1": "1341i 60 76 86 134 146 212 226 272 390 429 511 687 814 896 905 917 1080 1116 1148 1210 1297 1314 1343 1360 1421 1427 1436 1450 2896 2936 2940 3006 3013 3017 3021", "to_the_nearest_spectators_Å": ["H3–Br(l) 2.92", "H6–Br(l) 2.93", "H6–Br(l) 3.17"], "structure_Å": "C1 0.00 0.00 3.83; H2 -1.01 0.33 4.12; H3 0.40 0.69 3.08; H4 0.65 0.04 4.72; C5 -0.04 -1.42 3.29; H6 0.98 -1.74 3.02; C7 -0.66 -2.40 4.26; H8 -0.08 -2.44 5.20; H9 -1.69 -2.10 4.50; H10 -0.69 -3.42 3.84; O11 -0.84 -1.42 2.08; H12 -0.90 -2.54 1.41; Mo(s) -0.47 -1.06 0.04; Br(l) 1.51 3.21 2.09; Br(l) 1.68 -4.41 2.04; Br(l) 3.50 -0.06 2.07"}}, "notes": ["In RPBE the reactant lies above the free molecule at this structure, so barriers and rates from that state mean little there."], "doubts": ["The barrier to getting through the layer from the gas has no estimate here, and may be what limits this step."], "run_times": ["a search for a fragment's layers with the learned potential PET-MAD (78 atoms): 1,186 s on 16 vCPUs (AMD EPYC).", "anneals by molecular dynamics, and relaxations with a learned potential, and not DFT (70 atoms): 137 s on one shared H100.", "relaxations with a learned potential, and not DFT (70 atoms): 1 s on one shared H100.", "rev-vdW-DF2 relaxation of a slab in our DFT code, 4 runs (70 atoms): 35 to 64 s each on 16 vCPUs (AMD EPYC).", "rev-vdW-DF2 single point on a slab in our DFT code, with a search for lower electronic states, 4 runs (70 to 82 atoms): 18 to 619 s each on 16 vCPUs (AMD EPYC, Intel Xeon).", "a search for a fragment's poses with the learned potential PET-MAD (76 atoms): 435 s on 16 vCPUs (AMD EPYC).", "a search for a step's saddles with the learned potential PET-MAD, 2 runs (76 to 82 atoms): 593 to 920 s each on 16 vCPUs (AMD EPYC, Intel Xeon).", "a search for a fragment's poses among spectators with the learned potential PET-MAD (82 atoms): 543 s on 16 vCPUs (AMD EPYC).", "rev-vdW-DF2 search for a saddle and its ends in our DFT code, with the learned potential PET-MAD choosing the steps (82 atoms): 1,158 s on 16 vCPUs (Intel Xeon).", "r²SCAN+rVV10 single point on a slab in our DFT code, with a search for lower electronic states, 2 runs (70 to 82 atoms): 139 to 166 s each on 16 vCPUs (AMD EPYC).", "optB88-vdW single point on a slab in our DFT code, with a search for lower electronic states, 2 runs (70 to 82 atoms): 65 to 67 s each on 16 vCPUs (AMD EPYC, Intel Xeon).", "RPBE single point on a slab in our DFT code, with a search for lower electronic states, 2 runs (70 to 82 atoms): 48 to 171 s each on 16 vCPUs (Intel Xeon).", "rev-vdW-DF2 force constants of an adsorbate by finite differences in our DFT code, 2 runs (82 atoms): 637 to 1,288 s each on 16 vCPUs (AMD EPYC, Intel Xeon)."]}